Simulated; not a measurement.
{"material": "amorphous Sb₃₄Ge₃₂Te₃₄", "nominal_atomic_percent": {"Ge": 32.0, "Sb": 34.0, "Te": 34.0}, "how_its_cells_were_made": "A learned potential (a NEP) cooled 6 melts of about 100 atoms (starting temperature 1200 K) at 0.7 K/ps, under 0.3 GPa, and another, PET-MAD, annealed them. VASP, in r²SCAN+rVV10 without spin, then relaxed each glass's atoms and volume at 0 K. The melts were cooled under a load, which was chosen to bring six trial glasses near their measured densities. So fast a quench leaves more disorder than a real glass has, and the composition may really crystallise or unmix.", "cell": "Number 6 of 6. One cell's values scatter about the glass's.", "atoms_in_the_cell": {"Ge": 32, "Sb": 34, "Te": 34}, "structure": {"method": "A learned potential's quench, last relaxed in r²SCAN+rVV10 by our DFT code.", "cubic_cell_side_angstrom": 14.687, "positions_angstrom": {"Ge": [[2.29, 4.71, 14.65], [8.36, 8.45, 4.37], [5.73, 4.73, 2.77], [9.44, 4.43, 7.2], [7.9, 0.14, 10.88], [5.5, 2.04, 5.94], [2.2, 9.42, 6.52], [2.43, 12.8, 1.37], [2.95, 7.09, 6.91], [5.68, 3.22, 12.82], [1.26, 10.11, 4.35], [5.0, 5.76, 6.02], [2.44, 10.46, 2.18], [1.22, 8.52, 1.17], [11.43, 13.33, 0.1], [9.74, 12.01, 1.68], [14.51, 4.53, 0.56], [11.13, 6.59, 13.81], [2.08, 4.42, 12.16], [2.8, 7.24, 9.39], [11.44, 14.46, 12.53], [0.49, 7.42, 10.27], [9.83, 8.0, 2.37], [14.66, 12.75, 7.13], [12.71, 2.49, 3.68], [10.7, 2.23, 9.99], [12.36, 9.74, 14.57], [14.29, 8.35, 14.0], [12.84, 1.1, 9.32], [7.8, 1.65, 12.83], [13.55, 6.06, 13.57], [5.86, 9.07, 7.91]], "Sb": [[2.33, 13.24, 13.42], [4.15, 2.82, 0.53], [13.44, 3.0, 7.49], [8.86, 11.86, 13.01], [1.08, 9.34, 12.04], [5.15, 10.4, 1.91], [9.57, 5.25, 11.98], [9.75, 2.22, 1.38], [0.58, 5.9, 6.45], [9.95, 13.13, 10.74], [5.63, 13.48, 10.6], [14.09, 11.49, 11.08], [10.56, 5.5, 1.58], [14.36, 5.08, 11.23], [8.5, 7.66, 10.87], [13.93, 0.12, 11.56], [8.83, 1.05, 3.87], [6.56, 7.48, 13.13], [12.42, 0.91, 1.37], [13.74, 2.29, 13.86], [8.46, 1.54, 8.65], [6.86, 3.65, 9.82], [6.88, 10.94, 11.17], [9.59, 12.24, 5.98], [9.56, 8.24, 6.8], [3.0, 12.05, 9.16], [10.47, 2.27, 12.67], [1.84, 1.24, 14.26], [5.17, 13.48, 13.46], [13.15, 5.07, 2.82], [3.53, 13.76, 5.08], [0.63, 10.54, 8.46], [10.43, 9.34, 12.74], [11.59, 10.02, 2.41]], "Te": [[0.08, 7.93, 3.48], [1.07, 0.09, 2.3], [11.49, 10.15, 5.99], [13.66, 12.02, 14.29], [14.67, 1.77, 5.28], [6.06, 14.2, 6.37], [10.81, 2.2, 5.53], [7.85, 10.84, 8.49], [11.85, 10.01, 10.33], [4.74, 10.63, 13.75], [3.27, 7.12, 0.29], [1.93, 14.44, 7.72], [7.43, 6.09, 8.42], [12.32, 13.52, 8.05], [4.28, 11.01, 6.75], [4.92, 13.21, 2.34], [7.27, 3.71, 4.92], [14.35, 12.17, 4.59], [5.98, 7.37, 3.88], [4.6, 3.04, 8.19], [13.6, 7.55, 8.13], [3.6, 1.75, 4.19], [3.37, 5.02, 3.99], [10.82, 13.53, 3.7], [10.86, 6.06, 5.58], [1.24, 3.92, 8.36], [7.99, 0.23, 0.37], [8.19, 8.91, 0.45], [4.12, 5.6, 11.01], [11.2, 4.79, 9.45], [7.33, 4.97, 14.22], [7.63, 11.0, 4.27], [2.51, 1.96, 11.45], [4.32, 9.26, 10.19]]}}, "density": {"method": "The volume that VASP's r²SCAN+rVV10 gave after the learned potential's quench.", "known_error": "It was about 4% under the measured density in 32 chalcogenide glasses and films.", "g_per_cm3": 5.66}, "thermal_conductivity": {"method": "Calculated by the harmonic theory of Allen and Feldman, in r²SCAN+rVV10 without spin, by our plane-wave PAW DFT code. That relaxed the cell's atoms again at its volume, to 0.003 eV/Å, and found its force constants by perturbation theory, at 300 eV and Γ. They were interpolated to 4×4×4 wavevectors. The long-ranged forces of the Born charges are left out in this cell, where the filled and empty levels at that k-point, which may be a defect's, lie within 0.5 eV, and the levels there are smeared by 0.05 eV. A mode's diffusivity sums its couplings to the others by the heat flux, and we gave that sum's delta function a Gaussian's standard deviation of 0.32 meV, which is four spacings of the lower half of the modes. The modes have Bose–Einstein statistics, and the structure is frozen at every temperature. Anharmonicity, the long free paths of sound waves, any electrons' heat and a film's interfaces are left out.", "known_error": "It usually reads low, and it failed its check on changes. For about 35 chalcogenide glasses and films at room temperature, it gave a median of about 0.75 of the measured value, and 0.6 to 1.15 for eight in ten. Most bulk selenides read about 0.7, as did Ge₂Sb₂Te₅, the best-measured film, while one laboratory's films and two Te-rich glasses mostly read high. It followed the changes among bulk Ge–Ga–Se glasses, but among like tellurides it did worse than assuming none. Other temperatures are unchecked, and many such glasses soften or crystallise below 600 K.", "at_300_k_w_per_m_k": 0.155, "along_x_y_and_z_at_300_k_w_per_m_k": [0.144, 0.165, 0.156], "by_temperature_w_per_m_k": {"100 K": 0.145, "150 K": 0.151, "200 K": 0.153, "250 K": 0.154, "300 K": 0.155, "400 K": 0.156, "500 K": 0.156, "600 K": 0.156}}, "run_times": ["r²SCAN+rVV10 relaxation, perturbation theory and Allen–Feldman sums in our DFT code (100 atoms): 988 s on 16 vCPUs (AMD EPYC)."]}